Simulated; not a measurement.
{"formula": "Cu2SnSeS2", "space_group": "Cmc2_1", "property": "surface energy and work function", "of": {"face": "(1 1 0)", "terminations": ["CuS, with CuS at 0.27 Å beneath it as cut", "SnSe, with CuS at 0.14 Å beneath it as cut"]}, "method": {"name": "r²SCAN on a slab", "program": "dft", "known_error": "In our r²SCAN tests, work functions were 0.2 eV too low on average and up to 0.7 (37 faces of 16 crystals), and five elements' mean surface energies within 21% of measurement; compounds' are untested."}, "notes": ["The surface stress is rough: in our test on one face of a metal, it went from 0.8 to 1.9 N/m with the mesh and the thickness.", "The cut breaks 4.6 Cu–S (2.29 Å), 2.3 Cu–Se (2.48 Å) and 2.3 Sn–S (2.42 Å) bonds per nm², for the two new faces together.", "The slab's two sides differ, so its energy and stress are their means, and any pair of numbers is in the order of the terminations.", "The slab is bare and stoichiometric. A learned potential (PET-OMat) chose its cut and starting positions, from which r²SCAN relaxed it, with its middle held. A reconstruction may have been missed, and no other thickness was tried.", "The values leave out spin–orbit coupling.", "The remaining notes are on the crystal's structure and ground state.", "r²SCAN puts Cu's and Ag's filled d levels too high, so such a compound's gap is typically 0.6 to 1.1 eV too narrow, and can close."], "caution": "Some of these results are doubtful; see the notes after them.", "structure": {"cell": {"a": 11.633, "b": 6.73, "c": 6.45}, "sites": [["Cu", "8b", 0.1802, 0.1549, 0], ["Sn", "4a", 0, 0.3101, 0.4665], ["Se", "4a", 0, 0.3096, 0.8744], ["S", "8b", 0.1775, 0.1559, 0.3555]], "relaxed_in": "r²SCAN", "starting_structure": "a calculated one from the Alexandria database", "slab": {"atoms": 24, "thickness_A": 11.7, "surface_cell": {"a": 6.45, "b": 6.72, "gamma": 90.0}}}, "values": {"mean_surface_energy_J_per_m2": 0.36, "work_function_eV": [5.62, 5.06], "mean_tensile_surface_stress_averaged_over_directions_N_per_m": 0.4, "outer_atoms_move_out_from_slab_middle_A": [{"Cu": -0.65, "S": -0.04}, {"Sn": 0.31, "Se": -0.03}]}, "ground_state": {"method": "r²SCAN", "program": "dft", "energy_above_hull_meV_per_atom": 31, "magnetic_order": "none"}, "notes_on_the_results": {"notes": ["The atoms of so soft a crystal can stay where the learned potential left them, with forces under the limit, so the outer atoms' moves are unsure."]}, "run_times": {"this_property": ["The learned potential PET-OMat, first guess at the structure, which DFT may not use (12 atoms): 9 s on 4 vCPUs (AMD EPYC).", "The learned potential PET-OMat, screening and relaxations of candidate slabs, 3 runs (at most 112 atoms): from 62 s (1 face) to 7.6 min (13 faces) on 16 vCPUs (AMD EPYC), summing to 9.9 min.", "r²SCAN relaxation in a fixed cell, 3 runs (24 atoms, 36 k-points, cell with vacuum): from 29 s (6 steps) to 73 s (5 steps) on 16 vCPUs, summing to 2.5 min.", "r²SCAN single point, 6 runs: from 25 s (12 atoms, 891 k-points) to 88 s (12 atoms, 972 k-points) on 16 vCPUs, summing to 5.9 min.", "r²SCAN single point with band energies (24 atoms, 81 k-points, bands at 16 k-points, cell with vacuum): 48 s on 16 vCPUs (Intel Xeon).", "Together these used 5.1 vCPU-hours.", "These runs were for 3 cuts of its faces together."]}}